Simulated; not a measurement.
{"formula": "CaB12H12", "space_group": "C2/c", "property": "large polarons", "method": {"name": "r²SCAN, by Fröhlich's model and Feynman's solution of it, from the band masses, the Born charges and the vibrations at Γ", "program": "dft", "known_error": "In our tests on six simple semiconductors and halides, the electrons' coupling lay within 20% of the value that follows from measurements in five (listed by Devreese, arXiv:cond-mat/0004497) and was half of it in CuCl (whose measured phonon we took from memory), and holes, edges of d or f bands and compounds of Pb, Bi or Po weren't tested."}, "notes": ["Masses are in electron masses, at the polar phonons' energy from each band edge, and α is the Fröhlich coupling. The model leaves out short-range forces, which can trap a carrier whatever its α.", "Here k is in the reciprocal vectors of the cell that is given.", "The remaining notes are on the crystal's structure and ground state.", "The gap in r²SCAN is typically 20 to 30% too narrow, by our tests."], "caution": "Some of these results are doubtful; see the notes after them.", "structure": {"cell": {"a": 6.922, "b": 12.485, "c": 10.693, "beta": 89.4}, "sites": [["Ca", "4e", 0, 0.1703, 0.25], ["B", "8f", 0.0371, 0.163, 0.5934], ["B", "8f", 0.083, 0.0486, 0.6868], ["B", "8f", 0.0837, 0.2783, 0.6863], ["B", "8f", 0.1586, 0.0917, 0.8378], ["B", "8f", 0.1558, 0.2336, 0.8361], ["B", "8f", 0.2307, 0.1629, 0.7005], ["H", "8f", 0.0679, 0.1628, 0.4833], ["H", "8f", 0.148, 0.0309, 0.1388], ["H", "8f", 0.1448, 0.3599, 0.6427], ["H", "8f", 0.1055, 0.3378, 0.3375], ["H", "8f", 0.2347, 0.2155, 0.1012], ["H", "8f", 0.2297, 0.4575, 0.1013]], "relaxed_in": "r²SCAN", "starting_structure": "a measured one from the Crystallography Open Database"}, "values": {"electron_frohlich_coupling": 2.91, "electron_polaron_binding_meV": 74, "electron_polaron_mass_m_e": 1.3, "hole_frohlich_coupling": null, "hole_polaron_binding_meV": null, "hole_polaron_mass_m_e": null, "mean_longitudinal_polar_phonon_meV": 24}, "ground_state": {"method": "r²SCAN", "program": "dft", "energy_above_hull_meV_per_atom": 0, "magnetic_order": "none"}, "notes_on_the_results": {"notes": ["ε∞ is 3.08 and ε₀ is 5.62, and 1/ε∞ − 1/ε₀, as a mean over directions, is 0.140. The longitudinal polar modes that screen most lie between 13 and 28 meV.", "Electrons, at Γ: the conductivity mass is 0.67, and α uses ⟨√m⟩² = 0.68. Summed over the polar modes, α is 2.91, and with a mean phonon of 24 meV the length √(ħ/2mω) is 15.2 Å. The polaron is bound by 73.6 meV, and its mass is 1.3.", "Holes, at a point near k = (0.17, 0, 0.06): the conductivity mass is 3.5, and α uses ⟨√m⟩² = 3.1. Summed over the polar modes, α is 6.22, and with a mean phonon of 24 meV the length √(ħ/2mω) is 7.1 Å. The polaron is bound by 170 meV, and its mass is 30. The polaron's binding and mass are unsure, since so strongly coupled a carrier may well trap itself and hop, which a large polaron's model doesn't describe. None of these numbers for the holes counts as a value, since in r²SCAN another valley at the zone-boundary point k = (0, 1, 0), or a flat stretch of the band, lies within 0.05 eV of their edge, and the model leaves that out.", "The lowest vibration at Γ, at 50 cm⁻¹, is too near zero to tell whether the crystal would distort."]}, "run_times": {"this_property": ["r²SCAN DFPT Γ-point phonons, permittivity and Born charges with their ground state (50 atoms, 24 k-points, further k-points of its own for the field's response): 67 s on 16 vCPUs (Intel Xeon).", "r²SCAN single point with band energies, 5 runs (50 atoms, 24 k-points): from 7 s (bands at 13 k-points) to 22 s (bands at 196 k-points) on 16 vCPUs, summing to 56 s.", "Together these used 33 vCPU-minutes."]}}